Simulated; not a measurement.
{"formula": "C8H6CdClN3O3S", "space_group": "P2_1", "property": "relaxed structure and formation energy", "method": {"name": "r²SCAN+rVV10", "program": "dft", "known_error": "On molecular and organic crystals with hydrogen in our tests, none with a Hubbard U, it put 14 formation energies 0.1 eV per atom below their measured enthalpies, and made volumes 5% too small, on average. Its competing phases and elements may have used any of our builds. Put on one zero, their energies agreed within 0.13 meV per atom in nine of ten, but about one magnetic run in fifty ended in another state."}, "notes": ["A learned potential took the relaxation's first steps, and DFT finished it. No distortion of lower symmetry was looked for, except any that an order of spins or orbitals brings, so the crystal may be unstable against one.", "The hull is built from a list of measured and predicted phases of these elements, in the same method. Most of those were relaxed by a learned potential and then loosely by DFT, which in a few left the potential's cell as it was.", "The formation energy leaves out zero-point energy, which matters with so much hydrogen.", "An organic compound can lie far above the hull and still keep, since its bonds change only over high barriers.", "The groups are judged by their atoms' distances, and leave out bonds to metals.", "A label such as C1 counts that element's sites, in the structure's order.", "Our list of phases has no other structure of this formula, so none was compared.", "The gap in r²SCAN+rVV10 is typically 20 to 30% too narrow, by our tests."], "structure": {"cell": {"a": 6.55, "b": 7.757, "c": 10.353, "beta": 99.32}, "sites": [["Cd", "2a", 0.0141, 0.0004, 0.4935], ["C", "2a", 0.0299, 0.7918, 0.9763], ["C", "2a", 0.0219, 0.247, 0.903], ["C", "2a", 0.12, 0.2872, 0.1352], ["C", "2a", 0.2216, 0.1964, 0.8919], ["C", "2a", 0.3192, 0.2371, 0.1228], ["C", "2a", 0.3714, 0.1898, 0.0029], ["C", "2a", 0.3964, 0.6041, 0.7204], ["C", "2a", 0.4344, 0.8801, 0.7006], ["O", "2a", 0.1212, 0.6124, 0.3226], ["O", "2a", 0.1305, 0.926, 0.3008], ["O", "2a", 0.3654, 0.7471, 0.1996], ["N", "2a", 0.2447, 0.6598, 0.6324], ["N", "2a", 0.2676, 0.834, 0.6203], ["N", "2a", 0.4815, 0.2391, 0.2333], ["H", "2a", 0.0849, 0.3222, 0.2303], ["H", "2a", 0.1864, 0.8317, 0.97], ["H", "2a", 0.2605, 0.1658, 0.7968], ["H", "2a", 0.4281, 0.4719, 0.7501], ["H", "2a", 0.4983, 1.0087, 0.7141], ["H", "2a", 0.4717, 0.6528, 0.0049], ["S", "2a", 0.1647, 0.7585, 0.2416], ["Cl", "2a", 0.2594, 0.2591, 0.5162]], "relaxed_in": "r²SCAN+rVV10", "before_relaxation": {"source": "a measured one from the Crystallography Open Database", "space_group": "P2_1", "cell": {"a": 6.634, "b": 7.794, "c": 10.419, "beta": 99.72}, "sites": [["Cd", "2a", 0.0118, 0, 0.4947], ["C", "2a", 0.0255, 0.7861, 0.9777], ["C", "2a", 0.0273, 0.246, 0.9024], ["C", "2a", 0.1241, 0.2814, 0.1349], ["C", "2a", 0.2262, 0.2019, 0.8912], ["C", "2a", 0.3218, 0.2379, 0.1224], ["C", "2a", 0.3752, 0.1954, 0.0026], ["C", "2a", 0.3983, 0.6042, 0.7172], ["C", "2a", 0.4304, 0.8802, 0.701], ["O", "2a", 0.1147, 0.607, 0.3199], ["O", "2a", 0.1217, 0.9197, 0.3038], ["O", "2a", 0.3558, 0.7473, 0.2017], ["N", "2a", 0.2456, 0.6587, 0.6296], ["N", "2a", 0.2657, 0.8344, 0.6197], ["N", "2a", 0.483, 0.239, 0.2343], ["H", "2a", 0.0903, 0.3075, 0.2178], ["H", "2a", 0.1623, 0.8165, 0.9719], ["H", "2a", 0.2604, 0.1764, 0.8084], ["H", "2a", 0.422, 0.488, 0.7427], ["H", "2a", 0.4814, 0.994, 0.713], ["H", "2a", 0.4886, 0.6626, 0.003], ["S", "2a", 0.1578, 0.7554, 0.2425], ["Cl", "2a", 0.2534, 0.2568, 0.5148]]}}, "values": {"formation_energy_eV_per_atom": -0.339, "energy_above_hull_meV_per_atom": 251, "cohesive_energy_eV_per_atom": 4.88, "band_gap_eV": 4.31, "gap_is_direct": false, "least_direct_gap_eV": 4.33, "density_g_per_cm3": 2.38, "volume_Å3_per_atom": 11.29, "magnetic_order": "none", "covalent_groups_of_non_metals_per_formula_unit": {"C8H6N3O3S": 1}, "dimensions_of_bonding": 2, "is_polar": true, "nearest_neighbours_Å": {"C–H": 1.08, "C–N": 1.31, "C–C": 1.39, "O–S": 1.45, "Cd–N": 2.32, "Cd–Cl": 2.56}, "neighbours": {"Cd": "2 N at 2.32 and 2.33 Å, 2 O at 2.32 and 2.39 Å and 2 Cl at 2.56 and 2.58 Å [CdN₂O₂Cl₂ octahedron, angles 86 to 96°]", "C1, C3, C4 and C6": "1 H at 1.08 Å and 2 C at 1.39 Å (C–C–C 119 to 120°)", "C2": "2 C at 1.39 Å (121° apart) and 1 S at 1.78 Å", "C5": "2 C at 1.39 Å and 1 N at 1.43 Å", "C7 and C8": "1 H at 1.08 Å and 2 N at 1.31 to 1.36 Å (N–C–N 109°)", "O1 and O2": "1 S at 1.46 to 1.47 Å and 1 Cd at 2.32 to 2.39 Å (S–O–Cd 132 to 150°)", "O3": "1 S at 1.45 Å", "N1 and N2": "1 C at 1.31 Å, 1 N at 1.37 Å (C–N–N 108°) and 1 Cd at 2.32 to 2.33 Å", "N3": "3 C (2 at 1.36 and 1 at 1.43 Å)", "H1, H2, H3, H4, H5 and H6": "1 C at 1.08 Å", "S": "3 O (1 at 1.45, 1 at 1.46 and 1 at 1.47 Å) and 1 C at 1.78 Å", "Cl": "2 Cd at 2.56 and 2.58 Å (98° apart)"}, "shortest_distances_of_other_pairs_Å": {"Cd–Cd": 3.89}, "lowest_mixture_of_other_formulas": [{"formula": "C3H3O3N3", "space_group": "C2/c", "share_of_atoms": 0.348, "formation_energy_eV_per_atom": -0.711, "structure_is_from": "the Materials Project"}, {"formula": "NH4Cl", "space_group": "P-43m", "share_of_atoms": 0.261, "formation_energy_eV_per_atom": -0.706, "structure_is_from": "the Materials Project"}, {"formula": "C", "share_of_atoms": 0.239}, {"formula": "CdS", "space_group": "P6_3mc", "share_of_atoms": 0.087, "formation_energy_eV_per_atom": -0.786, "structure_is_from": "the Materials Project"}, {"formula": "CO2", "space_group": "Pa-3", "share_of_atoms": 0.065, "formation_energy_eV_per_atom": -1.384, "structure_is_from": "the Materials Project"}], "energy_above_that_mixture_meV_per_atom": 251}, "measured": ["Measured at 100 K: a = 6.634 Å, b = 7.794 Å, c = 10.419 Å and β = 99.72° (Dalton transactions, 2013; COD 7021239). The relaxed volume is 2.2% smaller. In the measured cell, the relaxed fractional coordinates put every atom but H within 0.09 Å of its measured place, and every H within 0.20 Å. A measured place of H is often rough, above all where it was found with X-rays, which hardly see H and put it too near the atom that it is bonded to.", "Measured: volume 11.54 Å³/atom (100 K, diffraction)."], "notes_on_the_results": {"notes": ["Through its 2 O, 2 N and 2 Cl, Cd shares corners with 2 Cd (Cd–Cl–Cd 98°) and 2 S. Through its 3 O, S shares corners with 2 Cd. That count leaves out C.", "The strongest bonds, judged by their lengths, form layers, and the shortest contact between those is O–H at 2.18 Å. Between atoms other than H it is C–O at 2.96 Å.", "The formation energy is relative to hcp Cd, graphite, O₂ molecules, N₂ molecules, H₂ molecules, orthorhombic S₈ and Cl₂ molecules.", "No moments survive from a start with parallel spins.", "The band gap is indirect, from Γ to the zone-boundary point k = (0.5, 0, 0). The least direct gap lies at Γ. Here k is in the reciprocal axes of the conventional cell."]}, "run_times": {"relaxation_and_ground_state": ["The learned potential PET-MAD, first guess at the structure, which DFT may not use (46 atoms): 19 s on 4 vCPUs (Intel Xeon).", "r²SCAN+rVV10 single point (46 atoms, 24 k-points, spin-polarised): 23 s on 16 vCPUs (AMD EPYC).", "r²SCAN+rVV10 relaxation, 2 runs (46 atoms): 36 s (90 k-points, 2 steps) and 48 s (24 k-points, 13 steps) on 16 vCPUs (AMD EPYC).", "r²SCAN+rVV10 single point with band energies, 2 runs (46 atoms, 24 k-points): 28 s (bands at 31 k-points) and 34 s (bands at 55 k-points) on 16 vCPUs (AMD EPYC).", "Together these used 46 vCPU-minutes."]}}